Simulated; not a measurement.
{"formula": "CuV6O15", "space_group": "P1", "property": "electric field gradients and quadrupole couplings", "method": {"name": "r²SCAN+U (U = 1 eV on V)", "program": "dft", "known_error": "In our tests on 74 crystals, none a known magnet or with a U, 83 quadrupole couplings lay typically 10% from the measured ones, but small ones can be far off, and in four salts with nearly degenerate d orbitals Fe's Mössbauer splittings were mostly 1.6 to 3 times too large."}, "notes": ["The gradients are for atoms at rest. Vzz is the tensor's principal value of largest size. A coupling is the size of eQVzz/h, for the isotope's tabulated quadrupole moment Q (Stone, IAEA, INDC(NDS)-0833, 2021). A site's number counts its element's sites in the structure's order.", "The gradients are those of the magnetic state, whose order, uneven filling of the orbitals or slight distortion can give a site a gradient or an asymmetry that the structure's symmetry forbids. Where it makes a site's atoms differ, the largest is given. An NQR line leaves out the hyperfine field of that order, which would split it.", "The remaining notes are on the crystal's structure and ground state.", "r²SCAN binds monovalent Cu in oxides too weakly against divalent Cu and the metal, by about 0.1 eV for each Cu atom in our test against measurement. So it makes Cu₂O unstable against CuO and Cu, though the real one is stable.", "r²SCAN+U can choose the wrong magnetic order, or give one to a crystal that really has none."], "caution": "Some of these results are doubtful; see the notes after them.", "structure": {"cell": {"a": 7.244, "b": 7.709, "c": 10.017, "alpha": 105.09, "beta": 90.52, "gamma": 103.3}, "sites": [["Cu", "1a", -0.0243, -0.0185, 0.0001], ["Cu", "1a", 0.5966, 0.9234, 0.2642], ["V", "1a", 0.1227, 0.2802, 0.5391], ["V", "1a", 0.1427, 0.3828, 0.2264], ["V", "1a", 0.235, 0.7302, 0.509], ["V", "1a", 0.3454, 0.1726, 0.7544], ["V", "1a", 0.4337, 0.5222, 0.0377], ["V", "1a", 0.4582, 0.628, 0.7273], ["V", "1a", 0.6237, 0.2895, 0.5471], ["V", "1a", 0.6483, 0.3645, 0.2226], ["V", "1a", 0.7278, 0.715, 0.4994], ["V", "1a", 0.8467, 0.1635, 0.7506], ["V", "1a", 0.9299, 0.5432, 0.0404], ["V", "1a", 0.9582, 0.6185, 0.72], ["O", "1a", 0.0621, 0.0851, 0.4314], ["O", "1a", 0.0665, 0.1607, 0.17], ["O", "1a", 0.1083, 0.2189, 0.7178], ["O", "1a", 0.1609, 0.4345, 0.4097], ["O", "1a", 0.1712, 0.487, 0.0666], ["O", "1a", 0.2048, 0.5838, 0.686], ["O", "1a", 0.2542, 0.7625, 0.3585], ["O", "1a", 0.2906, 0.9553, 0.6354], ["O", "1a", 0.3265, 0.1452, 0.9066], ["O", "1a", 0.3758, 0.3208, 0.5827], ["O", "1a", 0.4058, 0.4177, 0.198], ["O", "1a", 0.4214, 0.4724, 0.8558], ["O", "1a", 0.4685, 0.6933, 0.5502], ["O", "1a", 0.5079, 0.7446, 0.0944], ["O", "1a", 0.5185, 0.8217, 0.8367], ["O", "1a", 0.5858, 0.0888, 0.4333], ["O", "1a", 0.6155, 0.1425, 0.1815], ["O", "1a", 0.6088, 0.2199, 0.7238], ["O", "1a", 0.6591, 0.4337, 0.4056], ["O", "1a", 0.6651, 0.4535, 0.0553], ["O", "1a", 0.6888, 0.5712, 0.6705], ["O", "1a", 0.712, 0.7639, 0.3509], ["O", "1a", 0.7923, 0.9524, 0.6371], ["O", "1a", 0.8641, 0.1361, 0.9075], ["O", "1a", 0.8918, 0.3346, 0.5944], ["O", "1a", 0.9137, 0.4528, 0.2107], ["O", "1a", 0.9215, 0.4799, 0.862], ["O", "1a", 0.9798, 0.6888, 0.5429], ["O", "1a", 0.9624, 0.7658, 0.0838], ["O", "1a", 0.9973, 0.8204, 0.8319]], "relaxed_in": "r²SCAN+U (U = 1 eV on V)", "starting_structure": "a calculated one from the Materials Project"}, "values": {"sites": {"Cu1": {"Vzz_1e21_V_per_m2": -3.79, "asymmetry": 0.63, "Vzz_axis": "at 87° to its shortest bond (to O)", "isotope": "63Cu", "quadrupole_coupling_size_MHz": 20.2, "highest_NQR_line_MHz": 10.7}, "Cu2": {"Vzz_1e21_V_per_m2": -2.87, "asymmetry": 0.79, "Vzz_axis": "at 86° to its shortest bond (to O)", "isotope": "63Cu", "quadrupole_coupling_size_MHz": 15.3, "highest_NQR_line_MHz": 8.39}, "V1": {"Vzz_1e21_V_per_m2": 5.46, "asymmetry": 0.38, "isotope": "51V", "quadrupole_coupling_size_MHz": 6.87, "highest_NQR_line_MHz": 1.45}, "V2": {"Vzz_1e21_V_per_m2": 2.52, "asymmetry": 0.74, "isotope": "51V", "quadrupole_coupling_size_MHz": 3.17, "highest_NQR_line_MHz": 0.639}, "V3": {"Vzz_1e21_V_per_m2": 7.17, "asymmetry": 0.34, "isotope": "51V", "quadrupole_coupling_size_MHz": 9.01, "highest_NQR_line_MHz": 1.91}, "V4": {"Vzz_1e21_V_per_m2": -5.47, "asymmetry": 0.99, "isotope": "51V", "quadrupole_coupling_size_MHz": 6.88, "highest_NQR_line_MHz": 1.32}, "V5": {"Vzz_1e21_V_per_m2": -2.67, "asymmetry": 0.86, "isotope": "51V", "quadrupole_coupling_size_MHz": 3.36, "highest_NQR_line_MHz": 0.663}, "V6": {"Vzz_1e21_V_per_m2": 5.3, "asymmetry": 0.46, "isotope": "51V", "quadrupole_coupling_size_MHz": 6.67, "highest_NQR_line_MHz": 1.4}, "V7": {"Vzz_1e21_V_per_m2": -3.15, "asymmetry": 0.26, "isotope": "51V", "quadrupole_coupling_size_MHz": 3.97, "highest_NQR_line_MHz": 0.844}, "V8": {"Vzz_1e21_V_per_m2": -3.6, "asymmetry": 0.5, "isotope": "51V", "quadrupole_coupling_size_MHz": 4.52, "highest_NQR_line_MHz": 0.944}, "V9": {"Vzz_1e21_V_per_m2": -4.0, "asymmetry": 0.97, "isotope": "51V", "quadrupole_coupling_size_MHz": 5.03, "highest_NQR_line_MHz": 0.968}, "V10": {"Vzz_1e21_V_per_m2": -4.74, "asymmetry": 0.98, "isotope": "51V", "quadrupole_coupling_size_MHz": 5.96, "highest_NQR_line_MHz": 1.15}, "V11": {"Vzz_1e21_V_per_m2": -4.21, "asymmetry": 0.38, "isotope": "51V", "quadrupole_coupling_size_MHz": 5.29, "highest_NQR_line_MHz": 1.12}, "V12": {"Vzz_1e21_V_per_m2": -2.97, "asymmetry": 0.32, "isotope": "51V", "quadrupole_coupling_size_MHz": 3.74, "highest_NQR_line_MHz": 0.793}, "O1": {"Vzz_1e21_V_per_m2": 2.79, "asymmetry": 0.9, "isotope": "17O", "quadrupole_coupling_size_MHz": 1.73, "highest_NQR_line_MHz": 0.465}, "O2": {"Vzz_1e21_V_per_m2": 2.53, "asymmetry": 0.33, "isotope": "17O", "quadrupole_coupling_size_MHz": 1.57, "highest_NQR_line_MHz": 0.461}, "O3": {"Vzz_1e21_V_per_m2": -5.46, "asymmetry": 0.77, "isotope": "17O", "quadrupole_coupling_size_MHz": 3.38, "highest_NQR_line_MHz": 0.929}, "O4": {"Vzz_1e21_V_per_m2": 2.06, "asymmetry": 0.28, "isotope": "17O", "quadrupole_coupling_size_MHz": 1.28, "highest_NQR_line_MHz": 0.377}, "O5": {"Vzz_1e21_V_per_m2": -5.06, "asymmetry": 0.71, "isotope": "17O", "quadrupole_coupling_size_MHz": 3.13, "highest_NQR_line_MHz": 0.869}, "O6": {"Vzz_1e21_V_per_m2": -4.2, "asymmetry": 0.72, "isotope": "17O", "quadrupole_coupling_size_MHz": 2.6, "highest_NQR_line_MHz": 0.72}, "O7": {"Vzz_1e21_V_per_m2": -1.81, "asymmetry": 0.67, "isotope": "17O", "quadrupole_coupling_size_MHz": 1.12, "highest_NQR_line_MHz": 0.314}, "O8": {"Vzz_1e21_V_per_m2": 4.72, "asymmetry": 0.87, "isotope": "17O", "quadrupole_coupling_size_MHz": 2.92, "highest_NQR_line_MHz": 0.789}, "O9": {"Vzz_1e21_V_per_m2": 1.78, "asymmetry": 0.99, "isotope": "17O", "quadrupole_coupling_size_MHz": 1.1, "highest_NQR_line_MHz": 0.291}, "O10": {"Vzz_1e21_V_per_m2": -4.46, "asymmetry": 0.64, "isotope": "17O", "quadrupole_coupling_size_MHz": 2.76, "highest_NQR_line_MHz": 0.775}, "O11": {"Vzz_1e21_V_per_m2": -5.01, "asymmetry": 0.73, "isotope": "17O", "quadrupole_coupling_size_MHz": 3.1, "highest_NQR_line_MHz": 0.857}, "O12": {"Vzz_1e21_V_per_m2": 2.08, "asymmetry": 0.34, "isotope": "17O", "quadrupole_coupling_size_MHz": 1.28, "highest_NQR_line_MHz": 0.377}, "O13": {"Vzz_1e21_V_per_m2": -4.09, "asymmetry": 0.72, "isotope": "17O", "quadrupole_coupling_size_MHz": 2.53, "highest_NQR_line_MHz": 0.701}, "O14": {"Vzz_1e21_V_per_m2": 2.52, "asymmetry": 0.46, "isotope": "17O", "quadrupole_coupling_size_MHz": 1.56, "highest_NQR_line_MHz": 0.45}, "O15": {"Vzz_1e21_V_per_m2": 2.67, "asymmetry": 0.9, "isotope": "17O", "quadrupole_coupling_size_MHz": 1.65, "highest_NQR_line_MHz": 0.445}, "O16": {"Vzz_1e21_V_per_m2": 1.64, "asymmetry": 0.33, "isotope": "17O", "quadrupole_coupling_size_MHz": 1.02, "highest_NQR_line_MHz": 0.299}, "O17": {"Vzz_1e21_V_per_m2": 2.43, "asymmetry": 0.97, "isotope": "17O", "quadrupole_coupling_size_MHz": 1.5, "highest_NQR_line_MHz": 0.4}, "O18": {"Vzz_1e21_V_per_m2": -5.37, "asymmetry": 0.83, "isotope": "17O", "quadrupole_coupling_size_MHz": 3.33, "highest_NQR_line_MHz": 0.905}, "O19": {"Vzz_1e21_V_per_m2": 0.96, "asymmetry": 0.85, "isotope": "17O", "quadrupole_coupling_size_MHz": 0.595, "highest_NQR_line_MHz": 0.161}, "O20": {"Vzz_1e21_V_per_m2": -4.55, "asymmetry": 0.88, "isotope": "17O", "quadrupole_coupling_size_MHz": 2.82, "highest_NQR_line_MHz": 0.761}, "O21": {"Vzz_1e21_V_per_m2": 3.29, "asymmetry": 0.61, "isotope": "17O", "quadrupole_coupling_size_MHz": 2.03, "highest_NQR_line_MHz": 0.574}, "O22": {"Vzz_1e21_V_per_m2": 3.08, "asymmetry": 0.47, "isotope": "17O", "quadrupole_coupling_size_MHz": 1.91, "highest_NQR_line_MHz": 0.55}, "O23": {"Vzz_1e21_V_per_m2": 3.21, "asymmetry": 0.9, "isotope": "17O", "quadrupole_coupling_size_MHz": 1.99, "highest_NQR_line_MHz": 0.535}, "O24": {"Vzz_1e21_V_per_m2": -3.33, "asymmetry": 0.95, "isotope": "17O", "quadrupole_coupling_size_MHz": 2.06, "highest_NQR_line_MHz": 0.55}, "O25": {"Vzz_1e21_V_per_m2": -3.38, "asymmetry": 0.89, "isotope": "17O", "quadrupole_coupling_size_MHz": 2.09, "highest_NQR_line_MHz": 0.564}, "O26": {"Vzz_1e21_V_per_m2": 4.35, "asymmetry": 0.98, "isotope": "17O", "quadrupole_coupling_size_MHz": 2.69, "highest_NQR_line_MHz": 0.713}, "O27": {"Vzz_1e21_V_per_m2": -2.25, "asymmetry": 0.15, "isotope": "17O", "quadrupole_coupling_size_MHz": 1.39, "highest_NQR_line_MHz": 0.416}, "O28": {"Vzz_1e21_V_per_m2": -4.02, "asymmetry": 0.87, "isotope": "17O", "quadrupole_coupling_size_MHz": 2.49, "highest_NQR_line_MHz": 0.673}, "O29": {"Vzz_1e21_V_per_m2": -2.57, "asymmetry": 0.87, "isotope": "17O", "quadrupole_coupling_size_MHz": 1.59, "highest_NQR_line_MHz": 0.43}, "O30": {"Vzz_1e21_V_per_m2": 1.98, "asymmetry": 0.13, "isotope": "17O", "quadrupole_coupling_size_MHz": 1.23, "highest_NQR_line_MHz": 0.366}}}, "ground_state": {"method": "r²SCAN+U", "program": "dft", "energy_above_hull_meV_per_atom": 17, "magnetic_order": "ferrimagnetic", "kind_of_order_is_decided_in_this_method": false}, "notes_on_the_results": {"notes": ["By Löwdin's projections, Cu1's d orbitals hold 9.37 electrons, and dxy + dx²−y² − (dxz + dyz)/2 − dz² is −0.40, with z along the axis of Vzz; Cu2's d orbitals hold 9.39 electrons, and dxy + dx²−y² − (dxz + dyz)/2 − dz² is −0.39, with z along the axis of Vzz. These counts move charge from anions to cations, so they compare only between sites with like neighbours, and to about 0.03 electron. A positive imbalance makes Vzz more positive, but uneven p orbitals, which aren't counted, often outweigh it.", "At V1, V2, V3, V4, V5, V6, V7, V8, V9, V10, V11, V12, O1, O2, O3, O4, O5, O6, O7, O8, O9, O10, O11, O12, O13, O14, O15, O16, O17, O18, O19, O20, O21, O22, O23, O24, O25, O26, O27, O28, O29 and O30, a coarser mesh of k-points may change the gradient by up to a quarter, or by 0.04 × 10²¹ V/m² where it is small.", "Where the asymmetry is near 1, Vzz's sign and axis say little.", "The remaining notes are on the crystal's structure and ground state.", "The crystal's relaxation moved far from the starting structure.", "The magnetic order is undecided, since the lowest states are too close to rank with confidence.", "The electrons with a U may settle in several states, and this is the lowest that a search found in this cell.", "The ground state's Fermi level lies less than 0.1 eV below a gap of about 0.4 eV, with 1 hole between them for every 44 atoms.", "The crystal comes out as a metal with its U, which suits insulators: a U favours moments, and an order of charges or orbitals that would open a gap can be missed."]}, "run_times": {"this_property": ["r²SCAN+U single point with electric field gradients (44 atoms, 245 k-points, spin-polarised): 8.6 min on 32 vCPUs (AMD EPYC).", "r²SCAN+U single point with electric field gradients (44 atoms, 120 k-points, spin-polarised): 22 min on 16 vCPUs (AMD EPYC).", "r²SCAN+U single point (44 atoms, 196 k-points, spin-polarised): 8.2 min on 32 vCPUs (AMD EPYC).", "Together these used 15 vCPU-hours."]}}